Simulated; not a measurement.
{"formula": "CaHfSi2O7", "space_group": "C2", "property": "Pockels effect", "method": {"name": "r²SCAN perturbation theory for χ⁽²⁾, the Raman tensors, the Born charges and the vibrations at Γ, in a clamped cell at 0 K and at low optical frequency", "program": "The DFT code, with our own scripts for combining those by Veithen, Gonze and Ghosez's formula", "known_error": "In our tests on ten bulk crystals with gaps over 1.5 eV in r²SCAN, a main entry was typically 16% from the measured one and 0.6 to 1.3 times it, but three or four times off against films of AlN and GaN, and other entries were rougher."}, "notes": ["r is in Voigt's notation, with x along a, y along b and z normal to both. Symmetry gives the entries that aren't listed, and all change sign in the inverted crystal.", "Each largest value is over all polarisations of the light and directions of the field. The field's sense, which isn't given, is the one that makes r positive, and its parts' signs follow that.", "A field E changes the refractive index n by −n³rE/2.", "The electrons' and the ions' parts are given for the six largest entries only.", "The values leave out spin–orbit coupling.", "The remaining notes are on the crystal's structure and ground state.", "The gap in r²SCAN is typically 20 to 30% too narrow, by our tests."], "values": {"largest_r_pm_per_V": 2.87, "largest_n3r_pm_per_V": 15.4, "largest_n3r_over_the_permittivity_along_the_field_pm_per_V": 1.09, "of_the_largest_r": {"light_polarised": "at θ = 44° from z and φ = 102° from x", "field": "at θ = 49° from z and φ = 167° from x", "electrons_part_pm_per_V": 0.47, "ions_part_pm_per_V": 2.4, "clamped_permittivity_along_the_field": 16.0, "vibrations_that_give_most": [{"frequency_cm-1": 74, "part_pm_per_V": 1.37, "kinetic_energy": "80% on Ca"}, {"frequency_cm-1": 199, "part_pm_per_V": 0.39, "kinetic_energy": "70% on O, 13% on Hf and 11% on Ca"}]}, "of_the_largest_n3r_over_the_permittivity": {"light_polarised": "at θ = 38° from z and φ = 123° from x", "field": "at θ = 58° from z and φ = 109° from x", "refractive_index": 1.745, "r_pm_per_V": 2.18, "electrons_part_pm_per_V": 0.46, "ions_part_pm_per_V": 1.72, "clamped_permittivity_along_the_field": 10.6, "vibrations_that_give_most": [{"frequency_cm-1": 74, "part_pm_per_V": 0.58, "kinetic_energy": "80% on Ca"}, {"frequency_cm-1": 216, "part_pm_per_V": 0.38, "kinetic_energy": "70% on O and 26% on Hf"}]}, "r_pm_per_V": {"r41": 2.17, "r43": -1.77, "r32": -1.18, "r52": 0.74, "r63": 0.73, "r22": 0.57, "r12": -0.24, "r61": 0.01}, "electrons_parts_pm_per_V": {"r41": 0.36, "r43": -0.25, "r32": -0.26, "r52": 0.36, "r63": 0.35, "r22": 0.38}, "ions_parts_pm_per_V": {"r41": 1.81, "r43": -1.52, "r32": -0.92, "r52": 0.38, "r63": 0.39, "r22": 0.19}, "refractive_indices_for_light_polarised": {"at θ = 19° from z and φ = 180° from x": 1.735, "along b": 1.771, "at θ = 71° from z and φ = 0° from x": 1.781}}, "structure": {"cell": {"a": 6.847, "b": 8.626, "c": 4.679, "beta": 101.55}, "sites": [["Ca", "2a", 0, 0, 0], ["Hf", "2a", 0, 0.6081, 0], ["Si", "4c", 0.2127, 0.2841, 0.4188], ["O", "2b", 0, 0.2288, 0.5], ["O", "4c", 0.1249, 0.7915, 0.2793], ["O", "4c", 0.1874, 0.4464, 0.2377], ["O", "4c", 0.2336, 0.6452, 0.7883]], "relaxed_in": "r²SCAN", "starting_structure": "a calculated one from the Open Quantum Materials Database"}, "ground_state": {"method": "r²SCAN", "program": "dft", "energy_above_hull_meV_per_atom": 1, "magnetic_order": "none"}, "notes_on_the_results": {"notes": ["The electrons' response keeps r²SCAN's own gap, which is about 5.8 eV on its k-mesh, though a mesh can miss the band edges. The cell is clamped, as above its acoustic resonances, so the part that a piezoelectric strain adds is left out.", "The product n³r is largest for about the same light and field as r."]}, "run_times": {"this_property": ["r²SCAN DFPT Raman tensors and χ⁽²⁾ with their ground state (11 atoms, 36 k-points, 80-point k-mesh for the density and further k-points of its own for the field's response): 27 s on 16 vCPUs (AMD EPYC).", "r²SCAN DFPT Γ-point phonons, permittivity and Born charges with their ground state (11 atoms, 75 k-points, further k-points of its own for the field's response): 17 s on 16 vCPUs (AMD EPYC).", "Together these used 12 vCPU-minutes."]}}